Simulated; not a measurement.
{"formula": "In5Sn6", "space_group": "C2/m", "property": "relaxed structure and formation energy", "method": {"name": "r²SCAN", "program": "dft", "known_error": "On alloys and other crystals with few anions or none in our tests, it missed measured formation enthalpies by 0.05 eV per atom and volumes by 1.5% on average. Its competing phases and elements may have used any of our builds. Put on one zero, their energies agreed within 0.13 meV per atom in nine of ten, but about one magnetic run in fifty ended in another state."}, "notes": ["A learned potential took the relaxation's first steps, and DFT finished it. No distortion of lower symmetry was looked for, except any that an order of spins or orbitals brings, so the crystal may be unstable against one.", "The values with spin–orbit coupling rest on a further run, with no atom moved. All the others leave it out.", "The hull is built from a list of measured and predicted phases of these elements, in the same method. Most of those were relaxed by a learned potential and then loosely by DFT, which in a few left the potential's cell as it was.", "The states at the Fermi level are averaged over about 0.1 eV.", "A label such as In1 counts that element's sites, in the structure's order.", "The formation energy is relative to tetragonal In and grey Sn.", "Our list of phases has no other structure of this formula, so none was compared.", "r²SCAN puts grey tin, the reference for Sn, about 0.1 eV per atom too far below white tin, the metal (against the real difference in Mehl et al., arXiv:2010.07168). So a metal's formation energy can be about 0.1 eV too high for each Sn atom, as our fit to measured intermetallics also finds, with a wide scatter. That changes its energy above the hull only where elemental Sn is a competing phase."], "structure": {"cell": {"a": 6.512, "b": 11.473, "c": 8.499, "beta": 104.88}, "sites": [["In", "2a", 0, 0, 0], ["In", "4g", 0, 0.2834, 0], ["In", "4h", 0, 0.149, 0.5], ["Sn", "4i", 0.2963, 0, 0.7645], ["Sn", "8j", 0.1854, 0.3637, 0.7157]], "relaxed_in": "r²SCAN", "before_relaxation": {"source": "a calculated one from the Alexandria database", "space_group": "C2/m", "cell": {"a": 6.653, "b": 12.216, "c": 8.103, "beta": 107.52}, "sites": [["In", "2a", 0, 0, 0], ["In", "4g", 0, 0.2679, 0], ["In", "4h", 0, 0.1366, 0.5], ["Sn", "4i", 0.3261, 0, 0.7937], ["Sn", "8j", 0.1624, 0.3655, 0.6917]]}}, "values": {"formation_energy_eV_per_atom": 0.091, "energy_above_hull_meV_per_atom": 91, "cohesive_energy_eV_per_atom": 2.78, "band_gap_eV": 0.0, "states_at_fermi_level_per_eV_per_atom": 0.42, "unenhanced_sommerfeld_coefficient_mJ_per_K2_per_mol_of_atoms": 0.99, "density_g_per_cm3": 6.96, "volume_Å3_per_atom": 27.9, "magnetic_order": "none", "formation_energy_with_spin_orbit_eV_per_atom": 0.091, "band_gap_with_spin_orbit_eV": 0.0, "states_at_fermi_level_with_spin_orbit_per_eV_per_atom": 0.43, "dimensions_of_bonding": 3, "is_polar": false, "nearest_neighbours_Å": {"In–Sn": 3.08}, "neighbours": {"In1": "6 Sn (2 at 3.12 and 4 at 3.15 Å) and 2 In at 3.25 Å", "In2": "6 Sn (2 at 3.11, 2 at 3.22 and 2 at 3.25 Å) and 3 In (1 at 3.25 and 2 at 3.35 Å)", "In3": "6 Sn (4 at 3.08 and 2 at 3.12 Å) and 1 In at 3.42 Å", "Sn1": "5 In (2 at 3.08, 1 at 3.12 and 2 at 3.25 Å) and 2 Sn at 3.10 Å", "Sn2": "5 In at 3.08 to 3.22 Å and 2 Sn at 3.10 and 3.13 Å"}, "lowest_mixture_of_other_formulas": [{"formula": "Sn", "share_of_atoms": 0.545}, {"formula": "In", "share_of_atoms": 0.455}], "energy_above_that_mixture_meV_per_atom": 91}, "notes_on_the_results": {"notes": ["No moments survive from a start with parallel spins."]}, "run_times": {"relaxation_and_ground_state": ["The learned potential PET-MAD, first guess at the structure, which DFT may not use (11 atoms): 15 s on 4 vCPUs (AMD EPYC).", "r²SCAN single point, 4 runs (11 atoms): from 11 s (96 k-points, light settings) to 53 s (320 k-points) on 4 vCPUs, summing to 1.7 min.", "r²SCAN relaxation (11 atoms, 180 k-points, 7 steps): 14 s on 16 vCPUs (AMD EPYC).", "r²SCAN relaxation (11 atoms, 320 k-points, 9 steps): 95 s on 4 vCPUs (Intel Xeon 6975P-C).", "r²SCAN single point with band energies (11 atoms, 180 k-points, bands at 186 k-points): 64 s on 4 vCPUs (Intel Xeon Platinum 8488C).", "r²SCAN single point with density of states (11 atoms, 80 k-points, 640-point k-mesh for the density of states): 33 s on 4 vCPUs (Intel Xeon 6975P-C).", "r²SCAN+SOC single point with density of states (11 atoms, 80 k-points, 640-point k-mesh for the density of states): 31 s on 16 vCPUs (AMD EPYC).", "Together these used 33 vCPU-minutes."]}}